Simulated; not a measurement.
{"formula": "PbSO4", "space_group": "Pnma", "property": "infrared spectrum", "method": {"name": "r²SCAN, from the harmonic vibrations at Γ and the Born charges", "program": "dft", "known_error": "In our tests of r²SCAN on 200 measured infrared and Raman lines of 41 crystals, half of the frequencies were within 1.6% and nine in ten within 7%, soft ones worst, but no intensity was compared with a measurement."}, "notes": ["By symmetry, the optical modes are 11Ag + 7B1g + 11B2g + 7B3g, seen in Raman spectra alone; 10B1u + 6B2u + 10B3u, seen in infrared spectra alone; and 7Au, seen in neither.", "Only a few kinds of bond are examined in naming a mode's motion, so it may also stretch others.", "The lines are at their harmonic, transverse frequencies, and a negative one is imaginary. Stability away from Γ wasn't calculated. Intensities are areas, averaged over directions and for a mole of the formula as it's written. A relative one has the largest as 100, and is null where symmetry forbids the line. Brackets give the direction of the field that is absorbed. Only the main shares of the kinetic energy are given.", "The values leave out spin–orbit coupling.", "The remaining notes are on the crystal's structure and ground state.", "The gap in r²SCAN is typically 20 to 30% too narrow, by our tests.", "With spin–orbit coupling a gap in r²SCAN is usually too narrow, so it needn't be nearer the real one than the gap without."], "caution": "Some of these results are doubtful; see the notes after them.", "values": {"infrared_active_lines": 26, "strongest_line_cm-1": null, "as_calculated_for_the_unstable_structure": {"strongest_line_cm-1": 1021, "its_intensity_km_per_mol": 1199, "total_intensity_km_per_mol": 4358, "highest_polar_longitudinal_frequency_cm-1": 1223, "lines": [{"frequency_cm-1": -21, "symmetry": "B3g", "relative_intensity": null, "raman_active": true, "kinetic_energy": "Pb 79%, O 21%"}, {"frequency_cm-1": 29, "symmetry": "B2u (∥ b)", "relative_intensity": 10, "raman_active": false, "kinetic_energy": "O 64%, Pb 23%"}, {"frequency_cm-1": 31, "symmetry": "B1g", "relative_intensity": null, "raman_active": true, "kinetic_energy": "Pb 90%"}, {"frequency_cm-1": 35, "symmetry": "Au", "relative_intensity": null, "raman_active": false, "kinetic_energy": "Pb 97%"}, {"frequency_cm-1": 38, "symmetry": "Ag", "relative_intensity": null, "raman_active": true, "kinetic_energy": "Pb 99%"}, {"frequency_cm-1": 44, "symmetry": "B3u (∥ a)", "relative_intensity": 3, "raman_active": false, "kinetic_energy": "Pb 77%, O 20%"}, {"frequency_cm-1": 46, "symmetry": "Ag", "relative_intensity": null, "raman_active": true, "kinetic_energy": "Pb 100%"}, {"frequency_cm-1": 61, "symmetry": "B2g", "relative_intensity": null, "raman_active": true, "kinetic_energy": "Pb 98%"}, {"frequency_cm-1": 68, "symmetry": "Au", "relative_intensity": null, "raman_active": false, "kinetic_energy": "O 84%, S 16%"}, {"frequency_cm-1": 70, "symmetry": "B1u (∥ c)", "relative_intensity": 9, "raman_active": false, "kinetic_energy": "Pb 48%, O 36%, S 15%"}, {"frequency_cm-1": 77, "symmetry": "B1u (∥ c)", "relative_intensity": 6, "raman_active": false, "kinetic_energy": "Pb 82%"}, {"frequency_cm-1": 80, "symmetry": "B3u (∥ a)", "relative_intensity": 18, "raman_active": false, "kinetic_energy": "O 44%, Pb 38%, S 17%", "motion": "shifts SO₄ groups"}, {"frequency_cm-1": 86, "symmetry": "B3g", "relative_intensity": null, "raman_active": true, "kinetic_energy": "O 79%, Pb 21%", "motion": "turns SO₄ groups"}, {"frequency_cm-1": 98, "symmetry": "B1g", "relative_intensity": null, "raman_active": true, "kinetic_energy": "O 93%", "motion": "turns SO₄ groups"}, {"frequency_cm-1": 99, "symmetry": "Ag", "relative_intensity": null, "raman_active": true, "kinetic_energy": "O 80%, S 20%", "motion": "shifts SO₄ groups"}, {"frequency_cm-1": 111, "symmetry": "B2g", "relative_intensity": null, "raman_active": true, "kinetic_energy": "Pb 79%"}, {"frequency_cm-1": 115, "symmetry": "B2u (∥ b)", "relative_intensity": 8, "raman_active": false, "kinetic_energy": "O 87%", "motion": "turns SO₄ groups"}, {"frequency_cm-1": 116, "symmetry": "B3u (∥ a)", "relative_intensity": 1, "raman_active": false, "kinetic_energy": "O 74%"}, {"frequency_cm-1": 122, "symmetry": "B2g", "relative_intensity": null, "raman_active": true, "kinetic_energy": "O 55%, S 26%, Pb 18%", "motion": "shifts SO₄ groups"}, {"frequency_cm-1": 131, "symmetry": "Ag", "relative_intensity": null, "raman_active": true, "kinetic_energy": "O 85%", "motion": "turns SO₄ groups"}, {"frequency_cm-1": 134, "symmetry": "Au", "relative_intensity": null, "raman_active": false, "kinetic_energy": "O 87%", "motion": "turns SO₄ groups"}, {"frequency_cm-1": 138, "symmetry": "B3u (∥ a)", "relative_intensity": 0, "raman_active": false, "kinetic_energy": "O 77%, S 21%", "motion": "shifts SO₄ groups"}, {"frequency_cm-1": 138, "symmetry": "B3g", "relative_intensity": null, "raman_active": true, "kinetic_energy": "O 85%"}, {"frequency_cm-1": 141, "symmetry": "B1u (∥ c)", "relative_intensity": 2, "raman_active": false, "kinetic_energy": "O 85%", "motion": "turns SO₄ groups"}, {"frequency_cm-1": 143, "symmetry": "B1g", "relative_intensity": null, "raman_active": true, "kinetic_energy": "O 77%, S 20%", "motion": "shifts SO₄ groups"}, {"frequency_cm-1": 147, "symmetry": "B2g", "relative_intensity": null, "raman_active": true, "kinetic_energy": "O 86%", "motion": "turns SO₄ groups"}, {"frequency_cm-1": 155, "symmetry": "Ag", "relative_intensity": null, "raman_active": true, "kinetic_energy": "O 69%, S 31%", "motion": "shifts SO₄ groups"}, {"frequency_cm-1": 156, "symmetry": "Au", "relative_intensity": null, "raman_active": false, "kinetic_energy": "O 97%", "motion": "turns SO₄ groups"}, {"frequency_cm-1": 160, "symmetry": "B3g", "relative_intensity": null, "raman_active": true, "kinetic_energy": "O 83%, S 17%"}, {"frequency_cm-1": 179, "symmetry": "B1g", "relative_intensity": null, "raman_active": true, "kinetic_energy": "O 91%", "motion": "turns SO₄ groups"}, {"frequency_cm-1": 188, "symmetry": "B2g", "relative_intensity": null, "raman_active": true, "kinetic_energy": "O 75%, S 21%", "motion": "shifts SO₄ groups"}, {"frequency_cm-1": 196, "symmetry": "B2u (∥ b)", "relative_intensity": 0, "raman_active": false, "kinetic_energy": "O 100%", "motion": "turns SO₄ groups"}, {"frequency_cm-1": 213, "symmetry": "B1u (∥ c)", "relative_intensity": 0, "raman_active": false, "kinetic_energy": "O 75%, S 24%", "motion": "shifts SO₄ groups"}, {"frequency_cm-1": 429, "symmetry": "B2g", "relative_intensity": null, "raman_active": true, "kinetic_energy": "O 99%", "motion": "bends SO₄ groups"}, {"frequency_cm-1": 430, "symmetry": "Ag", "relative_intensity": null, "raman_active": true, "kinetic_energy": "O 100%", "motion": "bends SO₄ groups"}, {"frequency_cm-1": 431, "symmetry": "B1u (∥ c)", "relative_intensity": 0, "raman_active": false, "kinetic_energy": "O 100%", "motion": "bends SO₄ groups"}, {"frequency_cm-1": 432, "symmetry": "B3g", "relative_intensity": null, "raman_active": true, "kinetic_energy": "O 100%", "motion": "bends SO₄ groups"}, {"frequency_cm-1": 444, "symmetry": "B1g", "relative_intensity": null, "raman_active": true, "kinetic_energy": "O 100%", "motion": "bends SO₄ groups"}, {"frequency_cm-1": 444, "symmetry": "Au", "relative_intensity": null, "raman_active": false, "kinetic_energy": "O 100%", "motion": "bends SO₄ groups"}, {"frequency_cm-1": 451, "symmetry": "B2u (∥ b)", "relative_intensity": 0, "raman_active": false, "kinetic_energy": "O 100%", "motion": "bends SO₄ groups"}, {"frequency_cm-1": 457, "symmetry": "B3u (∥ a)", "relative_intensity": 0, "raman_active": false, "kinetic_energy": "O 100%", "motion": "bends SO₄ groups"}, {"frequency_cm-1": 579, "symmetry": "B2u (∥ b)", "relative_intensity": 13, "raman_active": false, "kinetic_energy": "O 73%, S 27%", "motion": "bends SO₄ groups"}, {"frequency_cm-1": 579, "symmetry": "Au", "relative_intensity": null, "raman_active": false, "kinetic_energy": "O 74%, S 26%", "motion": "bends SO₄ groups"}, {"frequency_cm-1": 586, "symmetry": "B1u (∥ c)", "relative_intensity": 8, "raman_active": false, "kinetic_energy": "O 77%, S 23%", "motion": "bends SO₄ groups"}, {"frequency_cm-1": 589, "symmetry": "B3u (∥ a)", "relative_intensity": 0, "raman_active": false, "kinetic_energy": "O 75%, S 25%", "motion": "bends SO₄ groups"}, {"frequency_cm-1": 595, "symmetry": "B1g", "relative_intensity": null, "raman_active": true, "kinetic_energy": "O 76%, S 24%", "motion": "bends SO₄ groups"}, {"frequency_cm-1": 596, "symmetry": "Ag", "relative_intensity": null, "raman_active": true, "kinetic_energy": "O 78%, S 22%", "motion": "bends SO₄ groups"}, {"frequency_cm-1": 596, "symmetry": "B3g", "relative_intensity": null, "raman_active": true, "kinetic_energy": "O 77%, S 23%", "motion": "bends SO₄ groups"}, {"frequency_cm-1": 603, "symmetry": "B2g", "relative_intensity": null, "raman_active": true, "kinetic_energy": "O 79%, S 21%", "motion": "bends SO₄ groups"}, {"frequency_cm-1": 612, "symmetry": "Ag", "relative_intensity": null, "raman_active": true, "kinetic_energy": "O 75%, S 25%", "motion": "bends SO₄ groups"}, {"frequency_cm-1": 616, "symmetry": "B3u (∥ a)", "relative_intensity": 12, "raman_active": false, "kinetic_energy": "O 76%, S 24%", "motion": "bends SO₄ groups"}, {"frequency_cm-1": 636, "symmetry": "B2g", "relative_intensity": null, "raman_active": true, "kinetic_energy": "O 80%, S 20%", "motion": "bends SO₄ groups"}, {"frequency_cm-1": 637, "symmetry": "B1u (∥ c)", "relative_intensity": 0, "raman_active": false, "kinetic_energy": "O 83%, S 17%", "motion": "bends SO₄ groups"}, {"frequency_cm-1": 970, "symmetry": "B3u (∥ a)", "relative_intensity": 0, "raman_active": false, "kinetic_energy": "O 98%", "motion": "stretches S–O symmetrically"}, {"frequency_cm-1": 971, "symmetry": "B1u (∥ c)", "relative_intensity": 3, "raman_active": false, "kinetic_energy": "O 96%", "motion": "stretches S–O symmetrically"}, {"frequency_cm-1": 973, "symmetry": "B2g", "relative_intensity": null, "raman_active": true, "kinetic_energy": "O 98%", "motion": "stretches S–O symmetrically"}, {"frequency_cm-1": 980, "symmetry": "Ag", "relative_intensity": null, "raman_active": true, "kinetic_energy": "O 98%", "motion": "stretches S–O symmetrically"}, {"frequency_cm-1": 1021, "symmetry": "B2u (∥ b)", "relative_intensity": 100, "raman_active": false, "kinetic_energy": "O 55%, S 45%", "motion": "stretches S–O antisymmetrically"}, {"frequency_cm-1": 1028, "symmetry": "Au", "relative_intensity": null, "raman_active": false, "kinetic_energy": "O 56%, S 44%", "motion": "stretches S–O antisymmetrically"}, {"frequency_cm-1": 1030, "symmetry": "B1g", "relative_intensity": null, "raman_active": true, "kinetic_energy": "O 55%, S 45%", "motion": "stretches S–O antisymmetrically"}, {"frequency_cm-1": 1051, "symmetry": "B3g", "relative_intensity": null, "raman_active": true, "kinetic_energy": "O 55%, S 45%", "motion": "stretches S–O antisymmetrically"}, {"frequency_cm-1": 1055, "symmetry": "B1u (∥ c)", "relative_intensity": 83, "raman_active": false, "kinetic_energy": "O 58%, S 42%", "motion": "stretches S–O antisymmetrically"}, {"frequency_cm-1": 1061, "symmetry": "Ag", "relative_intensity": null, "raman_active": true, "kinetic_energy": "O 56%, S 44%", "motion": "stretches S–O antisymmetrically"}, {"frequency_cm-1": 1078, "symmetry": "B3u (∥ a)", "relative_intensity": 7, "raman_active": false, "kinetic_energy": "O 58%, S 42%", "motion": "stretches S–O antisymmetrically"}, {"frequency_cm-1": 1086, "symmetry": "B2g", "relative_intensity": null, "raman_active": true, "kinetic_energy": "O 56%, S 44%", "motion": "stretches S–O antisymmetrically"}, {"frequency_cm-1": 1135, "symmetry": "Ag", "relative_intensity": null, "raman_active": true, "kinetic_energy": "O 58%, S 42%", "motion": "stretches S–O antisymmetrically"}, {"frequency_cm-1": 1147, "symmetry": "B3u (∥ a)", "relative_intensity": 76, "raman_active": false, "kinetic_energy": "O 58%, S 42%", "motion": "stretches S–O antisymmetrically"}, {"frequency_cm-1": 1158, "symmetry": "B2g", "relative_intensity": null, "raman_active": true, "kinetic_energy": "O 56%, S 44%", "motion": "stretches S–O antisymmetrically"}, {"frequency_cm-1": 1210, "symmetry": "B1u (∥ c)", "relative_intensity": 2, "raman_active": false, "kinetic_energy": "O 56%, S 44%", "motion": "stretches S–O antisymmetrically"}]}}, "structure": {"cell": {"a": 8.456, "b": 5.417, "c": 6.983}, "sites": [["Pb", "4c", 0.1914, 0.25, 0.1696], ["S", "4c", 0.065, 0.25, 0.6822], ["O", "4c", 0.1957, 0.25, 0.5408], ["O", "4c", 0.4087, 0.25, 0.9081], ["O", "8d", 0.0815, 0.0264, 0.806]], "relaxed_in": "r²SCAN", "starting_structure": "a measured one from the Crystallography Open Database"}, "ground_state": {"method": "r²SCAN", "program": "dft", "energy_above_hull_meV_per_atom": 0, "magnetic_order": "none"}, "notes_on_the_results": {"notes": ["The second strongest line, at 1055 cm⁻¹, is 83% as strong as the strongest, so a small error could make them change places. No line or strength counts as a value, since the structure is unstable.", "The Born charges, as means over directions and each element's atoms, are 3.50 for Pb, 3.85 for S and −1.84 for O. A line's dipole needn't follow from the mean Born charges, since their principal values run from −2.90 to −1.00 for O.", "An imaginary frequency means that in r²SCAN the crystal would distort along that vibration. Moving the atoms along the vibration at 21i cm⁻¹ would lower the space group to P2_1/c.", "The polar mode at 29 cm⁻¹ is so soft that a small error in the forces would move it far."]}, "run_times": {"this_property": ["r²SCAN DFPT Γ-point phonons, permittivity and Born charges with their ground state (24 atoms, 36 k-points, further k-points of its own for the field's response): 53 s on 16 vCPUs (Intel Xeon)."]}}